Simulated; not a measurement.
{"formula": "LaIn4SnS8", "space_group": "R3m", "property": "optical response and colour of a metal", "method": {"name": "r²SCAN+rVV10", "program": "dft", "known_error": "In our tests on 21 metals, its reflectance near 633 nm missed the measured one by 4 percentage points in the median, but by 19 to 28 in copper, TiN and AuAl₂, and in an earlier test by 38 in VN."}, "notes": ["The spectrum is that of independent particles, without local fields or spin–orbit coupling. The free electrons' damping isn't calculated, but taken as 0.1 eV. The transitions between bands are smeared by 0.1 eV, and their lifetimes, which would smooth peaks and dips, are left out.", "A reflectance is a flat surface's at normal incidence, and the colour is that of its mirror reflection in daylight. They and ε are means over polarisations. The film is free-standing and has that mean ε, and the sunlight is AM1.5G. The sphere is far smaller than the wavelength, and a value for a range is a mean over photon energy.", "r²SCAN+rVV10 misplaces the f levels of La, so the transitions from or to them are unreliable.", "The lowest plasmon is taken as the first energy at which ε₁ rises through zero with an ε₂ under 2, or under 5 if that zero is sharp. The strongest peak of energy loss can lie far higher. Over 8 eV ε₁ often grazes zero, so the plasmon can be many eV wide, and another zero could have counted. Its energy hasn't been tested against measurement."], "values": {"unscreened_plasma_energy_of_free_electrons_eV": 1.98, "least_unscreened_plasma_energy_over_polarisations_eV": 1.54, "polarisation_of_plasmon_and_onset": "along c", "lowest_plasmon_eV": 15.11, "interband_onset_eV": 0.77, "reflectance_percent": {"450 nm": 25, "550 nm": 24, "633 nm": 26, "650 nm": 26}, "permittivity_at_633_nm": {"ε1": 8.3, "ε2": 3.3}, "interband_ε2": {"0.5 eV": 0.02, "0.75 eV": 0.8, "1 eV": 3.0, "1.25 eV": 0.89, "1.5 eV": 0.63, "2 eV": 3.3, "3 eV": 3.4, "5 eV": 8.1}, "colour_CIELAB": {"L*": 56, "a*": 3, "b*": -1, "C*": 3}, "sunlight_absorbed_by_an_opaque_piece_percent": 77, "daylight_through_a_10_nm_film_percent": 67, "width_of_hyperbolic_range_eV": 0.17, "absorption_of_a_small_sphere_in_water_um2_per_um3": {"400 to 700 nm": 6.3, "700 to 1350 nm": 2.8}, "mean_interband_ε2_from_800_to_2500_nm": 1.2}, "structure": {"cell": {"a": 7.696, "c": 21.282}, "sites": [["La", "3a", 0, 0, 0], ["In", "3a", 0, 0, 0.3744], ["In", "9b", 0.1671, 0.8329, 0.835], ["Sn", "3a", 0, 0, 0.6304], ["S", "3a", 0, 0, 0.2338], ["S", "3a", 0, 0, 0.7764], ["S", "9b", 0.159, 0.841, 0.0941], ["S", "9b", 0.1732, 0.8268, 0.5736]], "relaxed_in": "r²SCAN+rVV10", "starting_structure": "a calculated one from the Alexandria database"}, "ground_state": {"method": "r²SCAN+rVV10", "program": "dft", "energy_above_hull_meV_per_atom": 135, "magnetic_order": "none"}, "notes_on_the_results": {"notes": ["The free electrons' plasma energy is 1.98 eV (1.5 across c and 2.6 along c). The plasmon is given for light polarised along c, where the crystal conducts best. That polarisation's ε₁ first rises through zero at 0.83 eV, but with an ε₂ of 2.5 that is too damped to count as a plasmon. With such a loss a zero counts only if its width is under a fifth of its energy, and this one's width is 0.19 eV, which depends on the assumed damping. The lowest zero that is sharp, or has little loss, is the plasmon at 15.11 eV. By axis, the lowest plasmons are: 0.52 eV across c and none under 8 eV (a zero at 0.83 eV is too damped) along c.", "Up to 8 eV, the mean ε₂ of the transitions between bands has local peaks of 3.3 at 1.0 eV and 8.8 at 5.2 eV. For light polarised along c, the ε₂ of the transitions between bands first reaches 1 at 0.77 eV. A clear window, in which it stays under 1 just above the plasmon, is looked for only where the plasmon lies under 5 eV.", "At 633 nm, depending on the polarisation, it reflects 25% across c and 28% along c, a contrast of 4 points by the unrounded values.", "Between 0.5 and 5 eV, a small sphere of it in water absorbs with its most prominent peak at 0.72 eV, where its cross-section for each volume is 11 μm² per μm³ and ε is −3.5 + 2.6i for the polarisation that absorbs most. By 5 eV that cross-section has risen further, to 32. The sphere's plasmon needs ε₁ near −3.5 and a small ε₂.", "From 0.57 eV to 0.74 eV the crystal is hyperbolic: ε₁ is negative for one polarisation and positive for another, and in both larger in size than ε₂. The loss matters least at 0.64 eV, where ε is 3.0 + 1.3i across c and −7.1 + 2.9i along c. Its lower end is set by the positive ε₁, and just beyond it ε is 1.1 + 1.4i across c. Its upper end is set by the negative ε₁, and just beyond it ε is −2.4 + 2.5i along c."]}, "run_times": {"this_property": ["r²SCAN+rVV10 single point with independent-particle optics (14 atoms, 196 k-points, 177 bands, k·p interpolation between the k-points): 32 s on 16 vCPUs (AMD EPYC)."]}}